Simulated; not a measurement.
{"formula": "RbKMgH4", "space_group": "Cmcm", "property": "electric field gradients and quadrupole couplings", "method": {"name": "r²SCAN", "program": "dft", "known_error": "In our tests on 74 crystals, 83 quadrupole couplings of various elements lay typically 10% from the measured ones, and within 25% four times in five, though small ones can be far off."}, "notes": ["The gradients are for atoms at rest. Vzz is the tensor's principal value of largest size. A coupling is the size of eQVzz/h, for the isotope's tabulated quadrupole moment Q (Stone, IAEA, INDC(NDS)-0833, 2021). A site's number counts its element's sites in the structure's order.", "Our tests had no ²H.", "The remaining notes are on the crystal's structure and ground state.", "The gap in r²SCAN is typically 20 to 30% too narrow, by our tests."], "caution": "Some of these results are doubtful; see the notes after them.", "values": {"sites": {"Rb": {"Vzz_1e21_V_per_m2": -0.48, "asymmetry": 0.93, "isotope": "87Rb", "quadrupole_coupling_size_MHz": 1.56, "highest_NQR_line_MHz": 0.885}, "K": {"Vzz_1e21_V_per_m2": 0.26, "asymmetry": 0.6, "isotope": "39K", "quadrupole_coupling_size_MHz": 0.384, "highest_NQR_line_MHz": 0.203}, "Mg": {"Vzz_1e21_V_per_m2": -0.92, "asymmetry": 0.0, "Vzz_axis": "along b (towards a neighbouring H)", "isotope": "25Mg", "quadrupole_coupling_size_MHz": 4.44, "highest_NQR_line_MHz": 1.33}, "H1": {"Vzz_1e21_V_per_m2": 0.22, "asymmetry": 0.14, "isotope": "2H", "quadrupole_coupling_size_MHz": 0.015, "highest_NQR_line_MHz": 0.012}, "H2": {"Vzz_1e21_V_per_m2": 0.28, "asymmetry": 0.11, "isotope": "2H", "quadrupole_coupling_size_MHz": 0.019, "highest_NQR_line_MHz": 0.015}, "H3": {"Vzz_1e21_V_per_m2": 0.44, "asymmetry": 0.02, "isotope": "2H", "quadrupole_coupling_size_MHz": 0.03, "highest_NQR_line_MHz": 0.023}}}, "structure": {"cell": {"a": 5.771, "b": 13.868, "c": 5.768}, "sites": [["Rb", "4c", 0, 0.1015, 0.25], ["K", "4c", 0, 0.3893, 0.25], ["Mg", "4c", 0, 0.7496, 0.25], ["H", "4c", 0, 0.6044, 0.25], ["H", "4c", 0, 0.8917, 0.25], ["H", "8d", 0.25, 0.25, 0]], "relaxed_in": "r²SCAN", "starting_structure": "a calculated one from the Alexandria database"}, "ground_state": {"method": "r²SCAN", "program": "dft", "energy_above_hull_meV_per_atom": 3, "magnetic_order": "none"}, "notes_on_the_results": {"notes": ["Where the asymmetry is near 1, Vzz's sign and axis say little."]}, "run_times": {"this_property": ["r²SCAN single point with electric field gradients (14 atoms, 160 k-points): 18 s on 4 vCPUs (Intel Xeon)."]}}